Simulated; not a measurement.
{"formula": "K3Cr4O12(PO4)", "space_group": "Cc", "property": "relaxed structure and formation energy", "method": {"name": "r²SCAN", "program": "dft", "known_error": "On oxides and halides in our tests, it missed measured formation enthalpies by 0.07 eV per atom and volumes by 1% on average. Its competing phases and elements may have used any of our builds. Put on one zero, their energies agreed within 0.13 meV per atom in nine of ten, but about one magnetic run in fifty ended in another state."}, "notes": ["The hull is built from a list of measured and predicted phases of these elements, in the same method. Most of those were relaxed by a learned potential and then loosely by DFT, which in a few left the potential's cell as it was.", "In our tests the cohesive energies of 22 transition metals missed by 0.4 eV per atom on average, and a compound carries its elements' errors in proportion.", "A label such as K1 counts that element's sites, in the structure's order.", "Our list of phases has no other structure of this formula, so none was compared.", "In a chromate or an alkali metal's vanadate, the gap in r²SCAN can be too wide, as four were by 15 to 23% in our tests."], "caution": "Some of these results are doubtful; see the notes after them.", "structure": {"cell": {"a": 9.48, "b": 11.595, "c": 14.807, "beta": 106.48}, "sites": [["K", "4a", 0, 0.0165, 0], ["K", "4a", 0.0422, 0.4658, 0.0037], ["K", "4a", 0.4853, 0.2323, 0.2293], ["Cr", "4a", 0.1575, 0.4452, 0.2892], ["Cr", "4a", 0.1746, 0.0673, 0.2834], ["Cr", "4a", 0.2692, 0.2324, 0.9869], ["Cr", "4a", 0.2806, 0.2593, 0.6084], ["P", "4a", 0.4477, 0.259, 0.8251], ["O", "4a", 0.0114, 0.3598, 0.3151], ["O", "4a", 0.0675, 0.1471, 0.3499], ["O", "4a", 0.0918, 0.5157, 0.1938], ["O", "4a", 0.097, 0.234, 0.9341], ["O", "4a", 0.1255, 0.1942, 0.5829], ["O", "4a", 0.141, 0.0665, 0.7911], ["O", "4a", 0.1232, 0.11, 0.1768], ["O", "4a", 0.2157, 0.467, 0.8753], ["O", "4a", 0.2682, 0.3776, 0.5508], ["O", "4a", 0.2864, 0.3616, 0.2817], ["O", "4a", 0.3064, 0.3337, 0.0634], ["O", "4a", 0.3137, 0.1104, 0.0371], ["O", "4a", 0.3458, 0.0925, 0.3301], ["O", "4a", 0.3279, 0.2918, 0.7351], ["O", "4a", 0.4042, 0.1792, 0.5888], ["O", "4a", 0.3805, 0.2544, 0.9067]], "relaxed_in": "r²SCAN", "before_relaxation": {"source": "a calculated one from the Materials Project", "space_group": "Cc", "cell": {"a": 9.702, "b": 12.026, "c": 15.091, "beta": 105.93}, "sites": [["K", "4a", 0, 0.0101, 0], ["K", "4a", 0.0257, 0.4645, 0.0102], ["K", "4a", 0.4561, 0.2246, 0.228], ["Cr", "4a", 0.1425, 0.4376, 0.2967], ["Cr", "4a", 0.15, 0.0606, 0.2703], ["Cr", "4a", 0.2568, 0.2369, 0.9802], ["Cr", "4a", 0.2615, 0.2716, 0.6007], ["P", "4a", 0.433, 0.2681, 0.821], ["O", "4a", 0.0229, 0.3389, 0.334], ["O", "4a", 0.0286, 0.1265, 0.3321], ["O", "4a", 0.0602, 0.4966, 0.1997], ["O", "4a", 0.086, 0.2329, 0.9283], ["O", "4a", 0.0932, 0.2375, 0.5739], ["O", "4a", 0.0968, 0.0666, 0.7476], ["O", "4a", 0.142, 0.128, 0.1755], ["O", "4a", 0.1853, 0.47, 0.8779], ["O", "4a", 0.2817, 0.3943, 0.5598], ["O", "4a", 0.2858, 0.3735, 0.2885], ["O", "4a", 0.2881, 0.332, 0.06], ["O", "4a", 0.306, 0.1158, 0.0257], ["O", "4a", 0.3117, 0.0643, 0.3389], ["O", "4a", 0.3174, 0.2697, 0.7282], ["O", "4a", 0.3514, 0.1802, 0.5612], ["O", "4a", 0.3591, 0.2745, 0.8983]]}}, "values": {"formation_energy_eV_per_atom": -2.002, "energy_above_hull_meV_per_atom": 18, "cohesive_energy_eV_per_atom": 4.72, "band_gap_eV": 3.1, "gap_is_direct": true, "least_direct_gap_eV": 3.1, "density_g_per_cm3": 2.61, "volume_Å3_per_atom": 16.26, "magnetic_order": "none", "dimensions_of_bonding": 3, "is_polar": true, "nearest_neighbours_Å": {"P–O": 1.52, "Cr–O": 1.59, "K–O": 2.66}, "neighbours": {"K1": "8 O at 2.77 to 3.12 Å [1 more O at 3.40 Å]", "K2": "9 O (8 at 2.66 to 2.98 and 1 at 3.39 Å) [1 more O at 3.79 Å]", "K3": "9 O at 2.69 to 3.24 Å [1 more O at 3.48 Å]", "Cr1, Cr2, Cr3 and Cr4": "4 O (3 at 1.59 to 1.60 and 1 at 1.82 to 1.85 Å) [CrO₄ tetrahedron, uneven bonds, angles 106 to 112°]", "P": "4 O (1 at 1.52, 2 at 1.53 and 1 at 1.54 Å)", "O1, O2 and O14": "1 P at 1.53 to 1.54 Å, 1 Cr at 1.83 to 1.85 Å (P–O–Cr 135 to 148°) and 1 K at 3.12 to 3.39 Å", "O3, O5, O8, O9 and O13": "1 Cr at 1.60 Å and 2 K at 2.74 to 2.97 Å", "O4, O11 and O12": "1 Cr at 1.60 Å and 3 K at 2.82 to 3.18 Å", "O6, O7, O10 and O15": "1 Cr at 1.59 Å and 1 K at 2.66 to 2.77 Å", "O16": "1 P at 1.52 Å and 1 Cr at 1.82 Å (P–O–Cr 168°)"}, "shortest_distances_of_other_pairs_Å": {"K–Cr": 3.51}, "lowest_mixture_of_other_formulas": [{"formula": "K2Cr2O7", "space_group": "C2/c", "share_of_atoms": 0.458, "formation_energy_eV_per_atom": -2.031, "structure_is_from": "the Materials Project"}, {"formula": "KCr3O8", "space_group": "C2/m", "share_of_atoms": 0.25, "formation_energy_eV_per_atom": -2.062, "structure_is_from": "the Materials Project"}, {"formula": "KCrP2O7", "space_group": "P2_1/c", "share_of_atoms": 0.229, "formation_energy_eV_per_atom": -2.493, "structure_is_from": "the Materials Project"}, {"formula": "O2", "space_group": "C2/m", "share_of_atoms": 0.062, "formation_energy_eV_per_atom": -0.028, "structure_is_from": "the Materials Project"}], "energy_above_that_mixture_meV_per_atom": 18}, "measured": ["Measured: volume 16.47 Å³/atom (diffraction)."], "notes_on_the_results": {"notes": ["DFT reaches this structure both by itself and after a learned potential has taken the relaxation's first steps. No distortion of lower symmetry was looked for, except any that an order of spins or orbitals brings, so the crystal may be unstable against one.", "The crystal's relaxation moved far from the starting structure.", "Through its 4 O, each Cr shares a corner with 1 P. Through its 4 O, P shares corners with 4 Cr. That count leaves out K.", "The formation energy is relative to bcc K, antiferromagnetic bcc Cr, black P (measured enthalpies usually start from red P or else from white P, which lies higher) and O₂ molecules.", "No moments survive from a start with parallel spins.", "The band gap is direct, at Γ. The valence bands are as high at the zone-boundary point k = (0, 1, 0.5), to within 0.01 eV. Here k is in the reciprocal axes of the conventional cell."]}, "run_times": {"relaxation_and_ground_state": ["The learned potential PET-OMat, first guess at the structure, which DFT may not use (48 atoms): 15 s on 4 vCPUs (Intel Xeon).", "r²SCAN single point, 3 runs (48 atoms): from 23 s (12 k-points, spin-polarised) to 28 s (48 k-points) on 16 vCPUs, summing to 76 s.", "r²SCAN relaxation, 2 runs (48 atoms): 23 s (9 k-points, 8 steps) and 32 s (12 k-points, 7 steps) on 16 vCPUs (AMD EPYC).", "r²SCAN single point with band energies, 2 runs (48 atoms, 12 k-points): 30 s (bands at 26 k-points) and 51 s (bands at 53 k-points) on 16 vCPUs (AMD EPYC).", "Together these used 58 vCPU-minutes."]}}